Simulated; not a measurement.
{"formula": "AgZnIrF6", "space_group": "P-31c", "property": "Mössbauer parameters", "of": {"nucleus": "193Ir"}, "method": {"name": "r²SCAN", "program": "dft", "known_error": "These runs use's own PAW data, which differ from the ground state's."}, "notes": ["Spin–orbit coupling is left out, which can move the gradients at and beside Ir. In our tests it moved some heavy elements' by next to nothing, and Bi's in Bi₂Se₃ by over half.", "The remaining notes are on the crystal's structure and ground state.", "r²SCAN puts Cu's and Ag's filled d levels too high, so such a compound's gap is typically 1 to 2 eV too narrow, and can close.", "With spin–orbit coupling a gap in r²SCAN is usually too narrow, so it needn't be nearer the real one than the gap without."], "values": {"sites": {"Ir": {"isomer_shift_mm_per_s": -3.09, "quadrupole_splitting_mm_per_s": -0.65, "Vzz_1e21_V_per_m2": -4.2, "asymmetry": 0, "Vzz_axis": "along c"}}}, "structure": {"cell": {"a": 5.398, "c": 10.194}, "sites": [["Ag", "2b", 0, 0, 0], ["Zn", "2c", "1/3", "2/3", 0.25], ["Ir", "2d", "2/3", "1/3", 0.25], ["F", "12i", 0.0036, 0.359, 0.6471]], "relaxed_in": "r²SCAN", "starting_structure": "a calculated one from the Alexandria database"}, "ground_state": {"method": "r²SCAN", "program": "dft", "energy_above_hull_meV_per_atom": 48, "magnetic_order": "none"}, "notes_on_the_results": {"notes": ["The parameters are for atoms at rest. Velocities are for the γ ray of 73 keV. The splitting has the sign of eQVzz, for the ground level's tabulated quadrupole moment Q of +751 mb (Stone, IAEA, INDC(NDS)-0833, 2021).", "By Löwdin's projections in the DFT code, Ir's d orbitals hold 7.15 electrons, and dxy + dx²−y² − (dxz + dyz)/2 − dz² is −0.19, with z along the axis of Vzz. These counts move charge from anions to cations, so they compare only between sites with like neighbours, and to about 0.03 electron. A positive imbalance makes Vzz more positive, but uneven p orbitals, which aren't counted, often outweigh it.", "The isomer shift is against Ir metal, from the density at the nucleus by a straight line that is fitted to the measured shifts of 7 sites. So few sites make the known error itself unsure, and five of them are complex ions, which we calculated in salts of our own choice."]}, "run_times": {"this_property": ["r²SCAN single point with electric field gradients (18 atoms, 196 k-points): 25 s on 4 vCPUs (Intel Xeon).", "r²SCAN single point (18 atoms, 196 k-points): 21 s on 4 vCPUs (AMD EPYC).", "Together these used 3.1 vCPU-minutes."]}}